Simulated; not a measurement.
{"formula": "C11H11ClN2O4", "space_group": "P2_1", "property": "effective masses", "method": {"name": "r²SCAN+rVV10 without spin–orbit coupling or phonons, as the bare bands' conductivity masses, averaged over each edge's carriers at 300 K", "program": "The DFT code and BoltzTraP2 26.3.1"}, "notes": ["A carrier's mass is the harmonic mean over directions.", "The distance to the next band is the least at one k-point, among the states within 0.1 eV of the edge.", "Values are capped at 50 mₑ. A heavier mass is only rough, and the interpolation's noise can make it far too light.", "Coordinates of k are in the reciprocal axes of the conventional cell.", "The remaining notes are on the crystal's structure and ground state.", "In a crystal of molecules, the gap in r²SCAN+rVV10 was typically 35 to 45% narrower than by G₀W₀ in our tests."], "caution": "Some of these results are doubtful; see the notes after them.", "values": {"electron_mass_mₑ": 2.8, "electron_masses_by_direction_mₑ": {"along b": 0.95, "at 3° from a": "over 50", "at 3° from the normal to the ab plane": "over 50"}, "electron_density_of_states_mass_mₑ": 5.7, "effective_density_of_conduction_states_at_300_K_per_cm3": 3.4e+20, "conduction_bottom_at": "zone-boundary point k = (0, 0, 0.5)", "distance_to_the_next_conduction_band_eV": 0.07, "hole_mass_mₑ": 4.6, "hole_masses_by_direction_mₑ": {"along b": 1.5, "at 23° from a": "over 50", "at 10° from [101]": "over 50"}, "hole_density_of_states_mass_mₑ": 11, "effective_density_of_valence_states_at_300_K_per_cm3": 9e+20, "valence_top_at": "zone-boundary point k = (0, 0.5, 0.5)", "distance_to_the_next_valence_band_eV": 0.0}, "structure": {"cell": {"a": 9.061, "b": 4.678, "c": 12.879, "beta": 94.4}, "sites": [["C", "2a", 0.0409, 0, 0.118], ["C", "2a", 0.0978, 0.3342, 0.8568], ["C", "2a", 0.1507, 0.589, 0.5083], ["C", "2a", 0.1514, 0.5144, 0.7009], ["C", "2a", 0.1992, 0.5238, 0.4111], ["C", "2a", 0.2011, 0.4362, 0.5965], ["C", "2a", 0.2422, 0.5099, 0.8727], ["C", "2a", 0.3009, 0.3042, 0.4048], ["C", "2a", 0.2996, 0.2103, 0.5875], ["C", "2a", 0.3505, 0.1443, 0.4916], ["C", "2a", 0.3626, 0.3249, 0.9264], ["H", "2a", 0.073, 0.7627, 0.5154], ["H", "2a", 0.0733, 0.6947, 0.696], ["H", "2a", 0.1027, 0.1299, 0.8972], ["H", "2a", 0.1537, 0.6215, 0.1081], ["H", "2a", 0.1595, 0.6419, 0.3422], ["H", "2a", 0.226, 0.6987, 0.9204], ["H", "2a", 0.2552, 0.9401, 0.0925], ["H", "2a", 0.3346, 0.0812, 0.655], ["H", "2a", 0.4277, -0.0292, 0.4836], ["H", "2a", 0.4538, 0.2568, 0.7903], ["H", "2a", 0.4673, 0.56, 0.1025], ["O", "2a", 0.0405, 0.2634, 0.1141], ["O", "2a", 0.0882, 0.2739, 0.7474], ["O", "2a", 0.276, 0.5883, 0.7705], ["O", "2a", 0.3621, 0.2829, 0.0216], ["N", "2a", 0.16, 0.8386, 0.1067], ["N", "2a", 0.4585, 0.2063, 0.8665], ["Cl", "2a", 0.3709, 0.2279, 0.2861]], "relaxed_in": "r²SCAN+rVV10", "starting_structure": "a measured one from the Crystallography Open Database"}, "ground_state": {"method": "r²SCAN+rVV10", "program": "dft", "energy_above_hull_meV_per_atom": 255, "magnetic_order": "none"}, "notes_on_the_results": {"notes": ["Electrons, whose edge lies at the zone-boundary point k = (0, 0, 0.5): 0.95 mₑ along b, 270 at 3° from a and over 1800 at 3° from the normal to the ab plane, with a harmonic mean of 2.84. Their density-of-states mass, with all bands and valleys, is 5.68 mₑ. At the edge's own wavevector, the next band lies 0.12 eV higher. Among the states within 0.1 eV of the edge, that vertical distance falls to about 0.07 eV.", "Holes, whose edge lies at the zone-boundary point k = (0, 0.5, 0.5): 1.52 mₑ along b, 970 at 23° from a and 1800 at 10° from [101], with a harmonic mean of 4.56. Their density-of-states mass, with all bands and valleys, is 10.9 mₑ. Two bands meet at the edge, to within 5 meV.", "HSE06 puts the valence top at zone-boundary point k = (0.5, 0.5, −0.5), so the holes' masses may differ from these.", "The remaining notes are on the crystal's structure and ground state.", "Its volume ends 7% smaller than in the measured structure from which it began. The calculation leaves out thermal and zero-point expansion."], "on_the_method": {"known_error": "We have no test on crystals of molecules or on bands as narrow as its holes', whose masses depend strongly on the functional, and whose real carriers often hop as small polarons."}}, "run_times": {"this_property": ["r²SCAN+rVV10 single point with band energies, 6 runs (58 atoms, 24 k-points): from 7 s (bands at 2 k-points) to 86 s (bands at 320 k-points) on 16 vCPUs (AMD EPYC), summing to 4.7 min.", "BoltzTraP2, band interpolation and Boltzmann transport (58 atoms, 7 bands, 475 irreducible k-points): 4 s on 4 vCPUs (AMD EPYC).", "Together these used 75 vCPU-minutes."]}}